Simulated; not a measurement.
{"formula": "Cu2MgSnS4", "space_group": "I-42m", "property": "surface energy and band edges", "of": {"face": "(1 0 2)", "termination": "Cu2MgSnS4, with Cu2MgSnS4 at 1.93 Å beneath it as cut"}, "method": {"name": "r²SCAN on a slab, with HSE06 for the band edges that are marked so", "program": "dft", "known_error": "In our tests on ten faces, ionisation energies were on average 0.4 eV off in HSE06 and 0.8 in r²SCAN, and up to 1.1 and 1.7 too low (MgO), and seven faces' affinities 0.3 and 0.4 eV off on average, and up to 0.9 and 1.2; the surface energy is untested."}, "notes": ["The cut breaks 4.7 Cu–S (2.31 Å), 2.3 Mg–S (2.45 Å) and 2.3 Sn–S (2.43 Å) bonds per nm², for the two new faces together.", "The slab is bare and stoichiometric. A learned potential (PET-OMat) chose its cut and starting positions, from which r²SCAN relaxed it, with its middle held. A reconstruction may have been missed.", "The values leave out spin–orbit coupling.", "The remaining notes are on the crystal's structure and ground state.", "r²SCAN puts Cu's and Ag's filled d levels too high, so such a compound's gap is typically 0.6 to 1.1 eV too narrow, and can close."], "structure": {"cell": {"a": 5.523, "c": 10.813}, "sites": [["Cu", "4d", 0, 0.5, 0.25], ["Mg", "2a", 0, 0, 0], ["Sn", "2b", 0, 0, 0.5], ["S", "8i", 0.2484, 0.2484, 0.3641]], "relaxed_in": "r²SCAN", "starting_structure": "a calculated one, made by putting other elements into a structure from the Materials Project or the Crystallography Open Database and relaxing it with the learned potential PET-OMat", "slab": {"atoms": 72, "thickness_A": 17.4, "surface_cell": {"a": 5.52, "b": 15.46, "gamma": 90.0}}}, "values": {"surface_energy_J_per_m2": 0.6, "ionisation_energy_eV": 5.38, "electron_affinity_eV": 4.76, "ionisation_energy_hse06_eV": 6.07, "electron_affinity_hse06_eV": 4.59, "gap_at_face_eV": 0.62, "tensile_surface_stress_averaged_over_directions_N_per_m": 0.1, "outer_atoms_move_out_from_slab_middle_A": {"S": {"least": -0.04, "greatest": 0.35}, "Mg": -0.41, "Cu": -0.53, "Sn": -0.71}}, "ground_state": {"method": "r²SCAN", "program": "dft", "energy_above_hull_meV_per_atom": 19, "magnetic_order": "none"}, "run_times": {"this_property": ["The learned potential PET-OMat, first guess at the structure, which DFT may not use (8 atoms): 12 s on 4 vCPUs (AMD EPYC).", "The learned potential PET-OMat, screening and relaxations of candidate slabs, 3 runs (at most 128 atoms): from 72 s (1 face) to 4.6 min (13 faces) on 16 vCPUs (AMD EPYC), summing to 7.1 min.", "r²SCAN relaxation in a fixed cell, 4 runs (cell with vacuum): from 21 s (32 atoms, 16 k-points, 2 steps) to 2.2 min (48 atoms, 8 k-points, 12 steps) on 16 vCPUs (AMD EPYC), summing to 5.0 min.", "r²SCAN single point, 6 runs: from 23 s (24 atoms, 9 k-points, cell with vacuum) to 83 s (8 atoms, 1,323 k-points) on 4 vCPUs (AMD EPYC), summing to 4.4 min.", "r²SCAN single point, 6 runs (cell with vacuum): from 28 s (32 atoms, 36 k-points) to 2.9 min (48 atoms, 63 k-points) on 16 vCPUs (AMD EPYC), summing to 7.0 min.", "r²SCAN single point with band energies, 2 runs (cell with vacuum): 51 s (32 atoms, 36 k-points, bands at 28 k-points) and 3.6 min (72 atoms, 12 k-points, bands at 18 k-points) on 16 vCPUs (AMD EPYC).", "r²SCAN single point with band energies, 2 runs (8 atoms, bands at 1 k-point): 9 s (5×5×5 k-mesh) and 11 s (147 k-points) on 4 vCPUs (AMD EPYC).", "HSE06 single point with band energies (8 atoms, 5×5×5 k-mesh, bands at 1 k-point): 45 s on 16 vCPUs (Intel Xeon Platinum 8259CL).", "HSE06 single point, 2 runs (cell with vacuum): 4.1 min (24 atoms, 9 k-points) and 3.2 h (48 atoms, 6 k-points) on 16 vCPUs (AMD EPYC).", "Together these used 59 vCPU-hours.", "These runs were for 3 cuts of its faces together."]}}